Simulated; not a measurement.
{"formula": "K2Ir(NH3)Cl5", "space_group": "Pnma", "property": "surface energy and band edges", "of": {"face": "(0 1 1)", "termination": "KH, with Cl at 0.36 Å beneath it as cut"}, "method": {"name": "r²SCAN on a slab", "program": "dft"}, "notes": ["The cut breaks 9.7 K–Cl (3.17 to 3.38 Å) bonds per nm², besides 2.4 H···Cl (2.37 Å) hydrogen bonds, for the two new faces together.", "The slab is bare and stoichiometric. A learned potential (PET-OMat) chose its cut and starting positions, from which r²SCAN relaxed it.", "The values leave out spin–orbit coupling.", "The remaining notes are on the crystal's structure and ground state.", "In our tests on compounds of Rh, Ir, Pd, Pt or Au with oxygen or a halogen, the gap in r²SCAN was typically 30 to 50% narrower than HSE06's, which may itself be too wide.", "With spin–orbit coupling a gap in r²SCAN is usually too narrow, so it needn't be nearer the real one than the gap without."], "caution": "Some of these results are doubtful; see the notes after them.", "values": {"surface_energy_J_per_m2": null, "ionisation_energy_eV": null, "electron_affinity_eV": null}, "structure": {"cell": {"a": 13.567, "b": 9.783, "c": 7.27}, "sites": [["K", "8d", 0.1563, -0.0016, 0.119], ["Ir", "4c", 0.3889, 0.25, 0.1923], ["N", "4c", 0.0098, 0.25, 0.4753], ["H", "4c", 0.0745, 0.25, 0.4037], ["H", "8d", 0.0121, 0.1656, 0.5576], ["Cl", "4c", 0.2458, 0.25, 0.3847], ["Cl", "4c", 0.2906, 0.25, 0.9235], ["Cl", "4c", 0.4932, 0.25, 0.4542], ["Cl", "8d", 0.1089, 0.5092, 0.6919]], "relaxed_in": "r²SCAN", "starting_structure": "a calculated one from the Materials Project", "slab": {"atoms": 96, "thickness_A": 11.7, "surface_cell": {"a": 12.19, "b": 13.57, "gamma": 90.0}}}, "ground_state": {"method": "r²SCAN", "program": "dft", "energy_above_hull_meV_per_atom": 0, "magnetic_order": "none"}, "notes_on_the_results": {"notes": ["More than 3.5 Å below the face, neighbouring atoms move 0.5 Å against each other as the slab relaxes, so it may no longer be a piece of this crystal. So its figures are unreliable, and none is given as a value.", "The remaining notes are on the crystal's structure and ground state.", "The ground state's band edges weren't searched for again with spin–orbit coupling, so its gap with that may be too wide."], "on_the_method": {"known_error": "None applies, since it gives no value."}}, "run_times": {"this_property": ["The learned potential PET-OMat, first guess at the structure, which DFT may not use (48 atoms): 15 s on 4 vCPUs (AMD EPYC).", "The learned potential PET-OMat, screening and relaxations of candidate slabs, 4 runs: from 1.9 min (at most 128 atoms, 1 face) to 9.6 min (at most 200 atoms, 6 faces) on 16 vCPUs, summing to 24 min.", "r²SCAN relaxation in a fixed cell, 4 runs (cell with vacuum): from 22 s (48 atoms, 6 k-points, 5 steps) to 69 s (96 atoms, 4 k-points, 6 steps) on 16 vCPUs (AMD EPYC), summing to 3.1 min.", "r²SCAN single point, 8 runs: from 11 s (48 atoms, 24 k-points) to 48 s (96 atoms, 6 k-points, cell with vacuum) on 16 vCPUs (AMD EPYC), summing to 2.9 min.", "r²SCAN single point with band energies, 2 runs: 14 s (48 atoms, 18 k-points, bands at 1 k-point) and 64 s (96 atoms, 9 k-points, bands at 14 k-points, cell with vacuum) on 16 vCPUs (AMD EPYC).", "r²SCAN single point with band energies (48 atoms, 12 k-points, bands at 1 k-point): 31 s on 4 vCPUs (AMD EPYC).", "HSE06 single point with band energies (48 atoms, 8 k-points, bands at 1 k-point): 89 s on 32 vCPUs (Intel Xeon).", "HSE06 single point (48 atoms, 4 k-points, cell with vacuum): 63 s on 16 vCPUs (AMD EPYC).", "Together these used 9.4 vCPU-hours.", "These runs were for 3 cuts of its faces together."]}}